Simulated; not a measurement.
{"material": "amorphous Nb₃₁Hf₃₀La₂₆Y₁₃ oxide", "family": "amorphous high-κ oxides", "design": {"base": "La", "second": "Nb", "second_percent": 31, "third": "Y", "third_percent": 13, "fourth": "Hf", "fourth_percent": 30, "nitrogen": 0}, "nominal_atomic_percent": {"Hf": 10.14, "La": 8.78, "Nb": 10.47, "O": 66.22, "Y": 4.39}, "method": "One cell of this glass, which learned potentials quenched from the melt and DFT then relaxed. One cell's values scatter about the glass's. Springs kept the hot anions from pairing. So fast a quench leaves more disorder than a real glass has, and the composition may really crystallise or unmix. VASP then calculated the cells in r²SCAN+rVV10 at one k-point, without spin. A cell counts as relaxed if no force is over 0.15 eV/Å. A learned potential proposes how the ions follow a strain or a field, and directions in which it slides are pinned. That can leave one cell's modulus a fifth too high. The moduli are Voigt's averages, an upper bound. Neighbours are counted within 1.32 times the cation's usual distance to its three nearest anions, and their means are over the cations. The mean bond length averages each kind of bond's median. The formation energy is from the elements' crystals and molecules, whose runs had their own cutoff and k-meshes, with no correction. The electrons' responses are plain r²SCAN's. The spectrum is of independent electrons on a finer mesh, with the empty bands raised by HSE06's shift. Tauc's line is fitted where α is 30,000 to 200,000 per cm, and no gap is given where it ends well below the cells' lowest transitions. The index is at 633 nm, from ε∞ in a finite field, with that spectrum's dispersion.", "check_against_measurements": {"summary": "Against measurements on dense films and bulk glasses of oxides and oxynitrides, this method's mean error, and its root-mean-square error in a change, were: density 1% low and 5% (45 cases); Young's modulus 18% low and 21% (29 cases); index 1% high and 3% (34 cases); dielectric constant κ 3% low and 37% (76 cases); Tauc gap 13% low and 23% (31 cases, and 1 with no value). Over amorphous materials of all sorts, they were 1% high and 2% for 50 bond lengths, and 1% high and 13% for 53 coordination numbers. No formation energy or thermal conductivity was compared.", "properties": {"density": {"bar": "met", "least_change_taken_as_resolved": "12%"}, "Young's modulus": {"bar": "missed, with an error in a change of 21% (23% among films), against a bar of 11% and 64% for predicting no change", "least_change_taken_as_resolved": "26%"}, "refractive index": {"bar": "missed, with an error in a change of 4.1% among films, against a bar of 3.5% and 19% for predicting no change", "least_change_taken_as_resolved": "7%"}, "dielectric constant κ": {"bar": "missed, with an error in a change of 37% (45% among films), against a bar of 15% and 90% for predicting no change", "least_change_taken_as_resolved": "57%"}, "Tauc gap": {"bar": "missed, with an error in a change of 23%, against a bar of 9% and 39% for predicting no change", "least_change_taken_as_resolved": "26%"}, "mean bond length": {"bar": "missed, with an error in a change of 2.7% among films, against a bar of 2% and 22% for predicting no change", "least_change_taken_as_resolved": "4%"}, "mean coordination number": {"bar": "missed, with an error in a change of 13% (15% among films), against a bar of 10% and 69% for predicting no change", "least_change_taken_as_resolved": "17%"}}}, "atoms_in_the_cell": {"Hf": 10, "La": 9, "Nb": 10, "O": 66, "Y": 5}, "density_g_per_cm3": 6.603, "youngs_modulus_gpa": 111.437, "mean_coordination": 6.647, "mean_bond_length_angstrom": 2.238, "formation_energy_ev_per_atom": -3.544, "static_dielectric_constant": 20.634, "refractive_index": 2.1, "tauc_gap_ev": 4.746, "bulk_modulus_gpa": 102.373, "shear_modulus_gpa": 42.256, "electronic_dielectric_constant": 4.256, "hse06_gap_between_levels_at_gamma_ev": 4.619, "failures": [], "structure_from_the_learned_potential": {"cubic_cell_side_angstrom": 11.178, "positions_angstrom": {"Hf": [[3.3, 8.044, 11.173], [0.663, 6.553, 8.666], [6.619, 2.602, 6.061], [3.555, 3.523, 4.791], [1.135, 5.062, 5.862], [4.027, 6.727, 8.29], [2.025, 6.709, 3.124], [10.98, 2.877, 9.155], [9.258, 4.502, 6.214], [6.57, 4.861, 8.982]], "La": [[0.859, 1.366, 5.863], [8.27, 10.087, 0.966], [2.327, 8.527, 5.91], [6.08, 6.586, 5.235], [8.361, 3.407, 0.427], [1.012, 10.372, 9.253], [3.177, 3.058, 8.833], [9.654, 8.181, 6.293], [2.406, 1.028, 0.965]], "Nb": [[4.183, 0.21, 6.45], [0.027, 3.392, 3.102], [9.045, 6.971, 10.794], [9.042, 0.378, 8.853], [5.982, 1.374, 2.293], [7.318, 10.583, 6.298], [0.073, 9.811, 3.263], [4.542, 4.32, 1.274], [5.88, 1.076, 9.13], [6.345, 6.878, 1.523]], "O": [[8.868, 7.83, 9.199], [3.375, 1.484, 5.266], [3.826, 3.302, 2.768], [7.079, 8.751, 6.016], [0.588, 10.122, 5.079], [8.093, 5.999, 1.551], [10.846, 1.676, 3.987], [10.9, 6.467, 10.505], [3.21, 8.162, 3.688], [5.284, 5.62, 2.613], [7.452, 4.176, 7.315], [5.559, 5.574, 0.091], [10.827, 3.34, 7.082], [0.62, 8.123, 2.543], [4.29, 1.018, 10.034], [5.817, 2.968, 1.042], [10.614, 5.927, 7.136], [4.524, 8.266, 9.555], [9.395, 3.273, 2.544], [1.12, 4.469, 9.157], [8.782, 10.997, 5.321], [10.534, 3.703, 10.916], [9.542, 8.08, 1.075], [2.84, 5.429, 4.55], [6.064, 0.633, 5.514], [6.483, 2.281, 3.784], [8.415, 9.947, 7.85], [1.429, 10.847, 2.496], [2.54, 10.946, 7.314], [2.53, 3.66, 6.654], [4.227, 9.999, 5.254], [1.083, 2.865, 1.667], [7.132, 11.029, 9.99], [4.861, 8.313, 1.221], [4.364, 7.496, 6.511], [9.894, 10.63, 10.24], [0.509, 8.47, 7.948], [7.728, 1.318, 1.404], [8.462, 2.84, 5.348], [4.346, 0.396, 2.11], [7.519, 1.166, 7.575], [6.701, 10.81, 2.834], [4.545, 4.855, 8.683], [6.532, 7.864, 3.146], [6.373, 2.848, 9.607], [4.954, 1.915, 7.474], [9.816, 10.793, 2.493], [10.52, 4.715, 4.642], [3.185, 3.782, 0.061], [2.768, 6.362, 1.241], [9.067, 2.137, 9.558], [2.156, 6.318, 7.255], [1.285, 1.651, 9.747], [8.169, 5.3, 10.109], [6.244, 6.7, 8.198], [0.403, 5.356, 2.371], [7.153, 7.979, 11.147], [8.427, 6.206, 5.371], [2.415, 6.854, 9.754], [10.652, 0.67, 7.919], [1.425, 3.349, 4.515], [2.306, 9.736, 11.068], [5.544, 10.56, 7.811], [9.73, 8.545, 4.105], [0.811, 6.922, 4.907], [5.36, 4.081, 5.502]], "Y": [[8.755, 1.315, 3.614], [9.855, 6.708, 3.078], [1.176, 4.861, 0.294], [4.844, 9.53, 3.097], [6.69, 8.705, 9.0]]}}, "structure_relaxed_by_dft": {"cubic_cell_side_angstrom": 11.118, "positions_angstrom": {"Hf": [[3.293, 8.011, 0.004], [0.634, 6.531, 8.623], [6.588, 2.602, 6.043], [3.545, 3.484, 4.743], [1.124, 5.005, 5.847], [3.99, 6.683, 8.259], [2.004, 6.667, 3.1], [10.907, 2.864, 9.096], [9.19, 4.485, 6.172], [6.52, 4.839, 8.949]], "La": [[0.835, 1.337, 5.833], [8.155, 10.035, 1.001], [2.302, 8.476, 5.879], [6.024, 6.548, 5.198], [8.298, 3.401, 0.431], [1.003, 10.312, 9.223], [3.146, 3.013, 8.779], [9.638, 8.176, 6.235], [2.425, 1.056, 0.963]], "Nb": [[4.156, 0.209, 6.422], [0.004, 3.363, 3.094], [8.999, 6.942, 10.729], [8.991, 0.365, 8.837], [5.889, 1.464, 2.306], [7.275, 10.529, 6.255], [0.076, 9.767, 3.228], [4.489, 4.35, 1.262], [5.848, 1.058, 9.101], [6.328, 6.858, 1.517]], "O": [[8.85, 7.774, 9.109], [3.344, 1.455, 5.221], [3.923, 3.134, 2.734], [7.021, 8.688, 6.026], [0.556, 10.043, 5.068], [8.063, 5.947, 1.511], [10.765, 1.646, 3.949], [10.854, 6.435, 10.472], [3.24, 8.084, 3.669], [5.264, 5.614, 2.619], [7.416, 4.17, 7.276], [5.549, 5.524, 0.068], [10.797, 3.338, 7.012], [0.663, 8.102, 2.48], [4.259, 0.992, 10.008], [5.808, 3.019, 1.022], [10.527, 5.897, 7.109], [4.51, 8.22, 9.524], [9.311, 3.282, 2.543], [1.112, 4.45, 9.091], [8.749, 10.916, 5.282], [10.47, 3.692, 10.851], [9.472, 8.045, 1.083], [2.818, 5.366, 4.495], [6.025, 0.645, 5.484], [6.448, 2.34, 3.807], [8.398, 9.897, 7.794], [1.45, 10.819, 2.53], [2.51, 10.901, 7.289], [2.523, 3.612, 6.611], [4.221, 9.931, 5.237], [1.061, 2.854, 1.647], [7.109, 10.953, 9.949], [4.861, 8.276, 1.221], [4.331, 7.448, 6.475], [9.846, 10.569, 10.223], [0.515, 8.441, 7.885], [7.634, 1.335, 1.397], [8.438, 2.796, 5.341], [4.347, 0.36, 2.071], [7.467, 1.148, 7.542], [6.675, 10.836, 2.901], [4.495, 4.822, 8.674], [6.582, 7.872, 3.095], [6.342, 2.831, 9.552], [4.922, 1.902, 7.442], [9.768, 10.751, 2.434], [10.47, 4.681, 4.605], [3.161, 3.713, 0.07], [2.841, 6.238, 1.248], [8.999, 2.137, 9.507], [2.134, 6.275, 7.219], [1.267, 1.647, 9.71], [8.134, 5.277, 10.034], [6.191, 6.652, 8.136], [0.406, 5.33, 2.356], [7.109, 7.928, 11.055], [8.384, 6.167, 5.272], [2.38, 6.836, 9.72], [10.596, 0.686, 7.89], [1.426, 3.305, 4.471], [2.311, 9.704, 11.034], [5.51, 10.497, 7.783], [9.682, 8.51, 4.034], [0.794, 6.88, 4.869], [5.313, 4.085, 5.499]], "Y": [[8.659, 1.291, 3.579], [9.761, 6.63, 3.08], [1.166, 4.821, 0.284], [4.841, 9.507, 3.096], [6.662, 8.655, 8.903]]}}, "run_times": ["melt and quench on the learned potential PET-MAD-S 1.6 (with VASP's single points, to correct its pressure), 6 runs (100 to 103 atoms): 6,245 to 8,738 s each on 4 vCPUs (AMD EPYC, Intel Xeon).", "r²SCAN+rVV10 relaxation in VASP, 6 runs (100 to 103 atoms): 887 to 2,274 s each on 16 vCPUs (AMD EPYC, Intel Xeon).", "r²SCAN response to a field in VASP, 4 runs (100 to 103 atoms): 2,128 to 4,144 s each on 16 vCPUs (AMD EPYC, Intel Xeon).", "r²SCAN+rVV10 force constants in VASP, 4 runs (100 to 103 atoms): 639 to 1,722 s each on 16 vCPUs (AMD EPYC).", "r²SCAN+rVV10 elastic constants in VASP, 6 runs (100 to 103 atoms): 1,444 to 3,442 s each on 16 vCPUs (AMD EPYC, Intel Xeon).", "HSE06 levels in VASP, 4 runs (100 to 103 atoms): 380 to 704 s each on 16 vCPUs (AMD EPYC).", "r²SCAN optical spectrum in VASP, 4 runs (100 to 103 atoms): 746 to 1,537 s each on 16 vCPUs (AMD EPYC, Intel Xeon)."]}